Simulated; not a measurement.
{"material": "amorphous Zn₄₀In₃₄Sn₂₆ oxide", "family": "amorphous oxide semiconductors", "design": {"base": "In", "second": "Zn", "second_percent": 40, "third": "Sn", "third_percent": 26, "fourth": null, "fourth_percent": 0}, "nominal_atomic_percent": {"In": 13.99, "O": 58.85, "Sn": 10.7, "Zn": 16.46}, "method": "One cell of this glass, which learned potentials quenched from the melt and DFT then relaxed. One cell's values scatter about the glass's. Springs kept the hot anions from pairing. So fast a quench leaves more disorder than a real glass has, and the composition may really crystallise or unmix. VASP then calculated the cells in r²SCAN+rVV10 at one k-point, without spin. A cell counts as relaxed if no force is over 0.15 eV/Å. A learned potential proposes how the ions follow a strain or a field, and directions in which it slides are pinned. That can leave one cell's modulus a fifth too high. The moduli are Voigt's averages, an upper bound. Neighbours are counted within 1.32 times the cation's usual distance to its three nearest anions, and their means are over the cations. The mean bond length averages each kind of bond's median. The formation energy is from the elements' crystals and molecules, whose runs had their own cutoff and k-meshes, with no correction. The electrons' responses are plain r²SCAN's. ε∞ is from our DFT code, by perturbation theory on a 3×3×3 mesh, with the cells as VASP had relaxed them. The ions' part of κ is VASP's, with Born charges from a finite field at one k-point. The spectrum is VASP's, of independent electrons on a 3×3×3 mesh, with the empty bands raised by HSE06's shift. Tauc's line is fitted where α is 30,000 to 200,000 per cm, and no gap is given where it ends well below the cells' lowest transitions. The index is at 633 nm, from our DFT code's ε∞, with that spectrum's dispersion.", "check_against_measurements": {"summary": "Against measurements on dense films and bulk glasses of oxides and oxynitrides, this method's mean error, and its root-mean-square error in a change, were: density 1% low and 5% (45 cases); Young's modulus 18% low and 21% (29 cases); index 1% high and 3% (34 cases); dielectric constant κ 3% low and 37% (76 cases); Tauc gap 13% low and 23% (31 cases, and 1 with no value). Over amorphous materials of all sorts, they were 1% high and 2% for 50 bond lengths, and 1% high and 13% for 53 coordination numbers. No formation energy or thermal conductivity was compared. Those cases had ε∞ from VASP's finite field at one k-point, so the index and κ with our DFT code's ε∞ haven't been compared with measurements.", "properties": {"density": {"bar": "met", "least_change_taken_as_resolved": "12%"}, "Young's modulus": {"bar": "missed, with an error in a change of 21% (23% among films), against a bar of 11% and 64% for predicting no change", "least_change_taken_as_resolved": "26%"}, "refractive index": {"bar": "missed, with an error in a change of 4.1% among films, against a bar of 3.5% and 19% for predicting no change", "least_change_taken_as_resolved": "7%"}, "dielectric constant κ": {"bar": "missed, with an error in a change of 37% (45% among films), against a bar of 15% and 90% for predicting no change", "least_change_taken_as_resolved": "57%"}, "mean bond length": {"bar": "missed, with an error in a change of 2.7% among films, against a bar of 2% and 22% for predicting no change", "least_change_taken_as_resolved": "4%"}, "mean coordination number": {"bar": "missed, with an error in a change of 13% (15% among films), against a bar of 10% and 69% for predicting no change", "least_change_taken_as_resolved": "17%"}}}, "atoms_in_the_cell": {"In": 14, "O": 59, "Sn": 11, "Zn": 16}, "density_g_per_cm3": 6.529, "youngs_modulus_gpa": 119.741, "mean_coordination": 5.415, "mean_bond_length_angstrom": 2.085, "formation_energy_ev_per_atom": -1.728, "static_dielectric_constant": 17.165, "refractive_index": 2.16, "bulk_modulus_gpa": 122.708, "shear_modulus_gpa": 44.768, "electronic_dielectric_constant": 4.402, "hse06_gap_between_levels_at_gamma_ev": 2.354, "failures": [], "structure_from_the_learned_potential": {"cubic_cell_side_angstrom": 10.79, "positions_angstrom": {"In": [[6.066, 9.078, 5.103], [10.598, 6.472, 9.819], [2.123, 9.364, 4.29], [2.485, 5.844, 2.288], [10.471, 9.083, 1.478], [9.207, 8.834, 4.675], [2.747, 7.914, 10.266], [3.786, 1.03, 2.263], [8.465, 6.504, 6.85], [1.81, 3.661, 4.755], [9.269, 3.428, 7.687], [9.843, 1.134, 5.452], [2.443, 3.261, 0.208], [3.469, 6.69, 5.335]], "O": [[8.603, 8.567, 0.519], [1.832, 5.337, 6.262], [1.871, 7.345, 3.705], [3.628, 7.302, 1.283], [9.744, 2.588, 1.587], [5.933, 3.909, 10.217], [4.907, 7.588, 3.924], [1.965, 2.015, 1.85], [8.799, 5.24, 2.873], [0.964, 2.102, 9.904], [0.772, 7.84, 0.264], [4.818, 8.29, 6.49], [7.665, 0.801, 0.722], [10.113, 6.967, 5.545], [10.102, 7.904, 8.11], [2.59, 2.689, 6.424], [5.405, 2.884, 6.826], [7.899, 9.738, 6.018], [6.293, 6.811, 1.713], [8.82, 10.632, 8.982], [6.169, 4.531, 4.247], [2.758, 10.044, 0.111], [6.783, 8.934, 8.604], [3.363, 4.961, 4.053], [7.062, 6.146, 8.353], [8.02, 2.108, 4.239], [10.581, 10.01, 5.792], [3.784, 2.167, 4.106], [4.395, 6.477, 9.632], [9.056, 5.643, 0.232], [3.678, 1.064, 8.182], [4.216, 1.612, 0.192], [8.046, 4.423, 6.206], [6.191, 0.641, 9.232], [10.097, 5.384, 7.971], [5.852, 1.93, 2.357], [8.276, 1.592, 6.908], [10.462, 0.23, 0.638], [9.292, 0.052, 3.283], [1.037, 4.954, 0.524], [3.851, 4.377, 1.435], [1.753, 6.619, 8.783], [5.802, 0.369, 6.009], [8.64, 3.158, 9.597], [2.905, 10.628, 5.713], [0.365, 2.16, 4.203], [0.984, 10.159, 2.798], [3.025, 3.568, 8.986], [2.046, 8.117, 6.241], [0.045, 2.316, 7.003], [6.636, 9.71, 3.134], [1.232, 10.652, 8.294], [5.568, 9.569, 0.391], [7.486, 7.335, 5.073], [9.651, 7.814, 2.904], [3.853, 9.907, 2.985], [4.583, 5.779, 6.974], [0.727, 4.818, 3.178], [3.914, 8.982, 8.788]], "Sn": [[4.33, 10.714, 9.82], [7.464, 9.843, 10.373], [0.209, 1.198, 2.439], [0.698, 6.811, 7.013], [1.727, 1.946, 8.065], [7.253, 10.757, 7.594], [7.464, 0.755, 2.771], [5.409, 7.421, 8.189], [5.049, 8.522, 2.098], [10.172, 4.499, 1.617], [4.062, 1.421, 5.992]], "Zn": [[6.463, 6.344, 3.7], [0.028, 6.513, 3.822], [9.367, 1.654, 10.516], [8.248, 6.95, 1.62], [10.314, 9.807, 7.813], [3.035, 5.252, 8.095], [1.204, 0.137, 10.276], [6.848, 2.195, 5.736], [4.726, 3.715, 3.235], [7.617, 4.82, 9.799], [5.97, 4.693, 6.234], [8.117, 4.083, 4.189], [2.732, 9.589, 7.337], [4.905, 3.005, 8.741], [6.161, 2.227, 0.387], [5.073, 5.577, 0.43]]}}, "structure_relaxed_by_dft": {"cubic_cell_side_angstrom": 10.764, "positions_angstrom": {"In": [[6.047, 9.056, 5.097], [10.581, 6.448, 9.801], [2.096, 9.342, 4.291], [2.48, 5.831, 2.285], [10.442, 9.058, 1.479], [9.179, 8.822, 4.649], [2.738, 7.903, 10.252], [3.762, 1.014, 2.249], [8.442, 6.515, 6.841], [1.816, 3.643, 4.734], [9.242, 3.424, 7.667], [9.83, 1.135, 5.442], [2.434, 3.257, 0.201], [3.454, 6.668, 5.321]], "O": [[8.589, 8.532, 0.505], [1.818, 5.314, 6.242], [1.854, 7.325, 3.695], [3.611, 7.298, 1.291], [9.701, 2.57, 1.579], [5.921, 3.908, 10.199], [4.891, 7.559, 3.922], [1.952, 2.02, 1.841], [8.765, 5.223, 2.855], [0.939, 2.104, 9.873], [0.771, 7.822, 0.267], [4.797, 8.282, 6.485], [7.644, 0.799, 0.72], [10.083, 6.957, 5.53], [10.058, 7.881, 8.094], [2.59, 2.69, 6.409], [5.395, 2.875, 6.806], [7.894, 9.684, 6.042], [6.272, 6.789, 1.702], [8.805, 10.621, 8.966], [6.16, 4.5, 4.238], [2.761, 10.031, 0.134], [6.752, 8.93, 8.597], [3.364, 4.948, 4.043], [7.047, 6.151, 8.345], [8.026, 2.096, 4.224], [10.577, 9.983, 5.754], [3.758, 2.153, 4.089], [4.379, 6.467, 9.624], [9.032, 5.626, 0.227], [3.663, 1.052, 8.158], [4.207, 1.624, 0.191], [8.026, 4.43, 6.192], [6.166, 0.682, 9.198], [10.072, 5.365, 7.963], [5.836, 1.926, 2.362], [8.256, 1.596, 6.889], [10.431, 0.218, 0.628], [9.271, 0.023, 3.261], [1.024, 4.947, 0.498], [3.832, 4.362, 1.432], [1.755, 6.614, 8.758], [5.8, 0.366, 5.983], [8.607, 3.142, 9.57], [2.897, 10.604, 5.702], [0.368, 2.156, 4.188], [1.001, 10.139, 2.775], [3.021, 3.552, 8.963], [2.039, 8.097, 6.228], [0.052, 2.331, 6.97], [6.633, 9.676, 3.128], [1.227, 10.625, 8.27], [5.559, 9.554, 0.398], [7.462, 7.316, 5.059], [9.624, 7.785, 2.894], [3.854, 9.881, 3.003], [4.573, 5.771, 6.962], [0.721, 4.792, 3.156], [3.909, 8.964, 8.784]], "Sn": [[4.325, 10.699, 9.8], [7.456, 9.822, 10.356], [0.206, 1.194, 2.425], [0.694, 6.79, 6.996], [1.72, 1.94, 8.04], [7.234, 10.746, 7.583], [7.448, 0.752, 2.759], [5.388, 7.408, 8.181], [5.037, 8.5, 2.099], [10.138, 4.476, 1.599], [4.056, 1.417, 5.974]], "Zn": [[6.447, 6.314, 3.69], [0.016, 6.478, 3.813], [9.363, 1.637, 10.456], [8.223, 6.922, 1.615], [10.291, 9.777, 7.782], [3.028, 5.233, 8.078], [1.201, 0.128, 10.25], [6.834, 2.2, 5.707], [4.723, 3.689, 3.217], [7.599, 4.814, 9.77], [5.955, 4.689, 6.222], [8.11, 4.074, 4.188], [2.74, 9.559, 7.323], [4.908, 2.97, 8.73], [6.16, 2.235, 0.389], [5.066, 5.558, 0.438]]}}, "run_times": ["r²SCAN response to a field in our DFT code, 4 runs (97 to 102 atoms): 26 to 31 s each on one H100."]}